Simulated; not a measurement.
{"formula": "K3LiBe2H8", "space_group": "P-3m1", "property": "band gap", "method": {"name": "HSE06, without phonons or spin–orbit coupling, but for the values that name the coupling", "program": "dft", "known_error": "In our tests on crystals other than halides to which it gave 4 to 6 eV, HSE06 missed 14 measured band gaps by 0.4 eV on average, nearly always too narrow, and 28 edges of absorption by as much, either way."}, "notes": ["HSE06's band edges were sought on its k-mesh, at points where the ground state's bands lie at or near their edges, and where its own levels pointed to a narrower gap. So a place that symmetry doesn't fix is usually taken from those bands, and is only rough.", "Coordinates of k are in the reciprocal axes of the conventional cell."], "values": {"band_gap_eV": 5.74, "gap_type": "indirect", "valence_top_at": "Γ", "conduction_bottom_at": "K", "least_direct_gap_eV": 6.24, "least_direct_gap_at": "near k = (0.32, 0.29, 0)", "band_gap_with_spin_orbit_eV": 5.74}, "structure": {"cell": {"a": 5.341, "c": 7.157}, "sites": [["K", "1a", 0, 0, 0], ["K", "2d", "1/3", "2/3", 0.3089], ["Li", "1b", 0, 0, 0.5], ["Be", "2d", "1/3", "2/3", 0.7398], ["H", "2d", "1/3", "2/3", 0.939], ["H", "6i", 0.185, 0.815, 0.6665]], "relaxed_in": "r²SCAN", "starting_structure": "a calculated one, made by putting other elements into a structure from the Materials Project or the Crystallography Open Database and relaxing it with the learned potential PET-OMat"}, "ground_state": {"method": "r²SCAN", "program": "dft", "energy_above_hull_meV_per_atom": 12, "band_gap_eV": 5.1, "magnetic_order": "none"}, "notes_on_the_results": {"notes": ["Spin–orbit coupling doesn't change the gap in r²SCAN on this structure, and so is taken not to change HSE06's."]}, "run_times": {"this_property": ["HSE06 single point with band energies (14 atoms, 36 k-points, bands at 4 k-points): 12 s on 16 vCPUs (Intel Xeon).", "r²SCAN+SOC single point with band energies (14 atoms, 72 k-points, with a search for the band edges over many further k-points): 6 s on 16 vCPUs (Intel Xeon).", "Together these used 4.8 vCPU-minutes.", "Of these, the runs added for a study of the band edges with spin–orbit coupling (methods run: r²SCAN+SOC) used 96 vCPU-seconds.", "A calculation may also rest on runs that weren't added for it."]}}